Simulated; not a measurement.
{"formula": "TiRhZn2", "space_group": "Pmmn", "property": "orbital make-up of the electronic states", "method": {"name": "r²SCAN, with Löwdin's projections of the states", "program": "our DFT code", "known_error": "In our tests on 61 crystals, our DFT code and VASP agreed within 0.05 eV on a centre and 1 point on a share nine times in ten, but another choice of orbitals often changes a share by 10 to 60% of itself, and typically moves a centre by 0.1 eV, or by 0.3 for an early metal's d and 0.7 for a metal's p."}, "notes": ["Our DFT code projects the states on free atoms' orbitals, made orthogonal by Löwdin's method, and our own script averages over energy, so counts and shares are approximate.", "A shell's centre is the mean energy of the middle 80% of its filled states, over all its element's atoms, and its marks are the means around their 10% and 90% points. Its count includes its share of the bonds, so a formally empty shell has one too.", "In our tests against measurement (in arXiv:1505.05245 and arXiv:2007.11150), r²SCAN put the d states of Zn and Cd 1.6 to 3.2 eV too high.", "Energies are from the Fermi level, and states are counted down to −12 eV, or −17 for Ti 3d and Zn 3d. A shell may have gaps between its marks, so its centre is a mean and needn't be a level. Weight in a distant band can pull a mark far out, and the centre too.", "Densities of states are of both spins, and are converged to about 5%, except beside narrow peaks and in dips. Those at the Fermi level are averaged over about 0.1 eV, so beside a steep edge they take in its tail.", "The rest of the states lies in shells that aren't named, such as most elements' outer s, or in no orbital, as between the atoms. Most metals' empty p shells aren't projected on, so their neighbours' counts and shares take in part of that weight."], "structure": {"origin_choice": 2, "cell": {"a": 4.377, "b": 5.52, "c": 4.679}, "sites": [["Ti", "2a", 0.25, 0.25, 0.1311], ["Rh", "2b", 0.25, 0.75, 0.1635], ["Zn", "4e", 0.25, 0.5074, 0.652]], "relaxed_in": "r²SCAN", "starting_structure": "a calculated one from the Alexandria database"}, "values": {"filled_shells": {"Ti 3d": {"electrons_per_atom": 3.1, "centre_eV": -2.02, "lower_mark_eV": -5.3, "upper_mark_eV": -0.3}, "Rh 4d": {"electrons_per_atom": 8.5, "centre_eV": -2.87, "lower_mark_eV": -4.7, "upper_mark_eV": -1.4}, "Zn 3d": {"electrons_per_atom": 9.9, "centre_eV": -7.52, "lower_mark_eV": -7.9, "upper_mark_eV": -7.0}}, "states_at_the_fermi_level_per_eV_per_atom": 0.45, "mean_states_per_eV_per_atom_in_ranges_from_the_fermi_level": {"−1.5 to 0 eV": 0.55, "−0.3 to 0 eV": 0.54, "0 to 0.3 eV": 0.37, "0 to 1.5 eV": 0.79}, "shares_at_the_fermi_level_percent": {"Ti 3d": 55, "Rh 4d": 19, "Zn 3d": 1, "the rest": 24}, "states_at_the_fermi_level_per_eV_per_atom_of_its_element": {"Ti 3d": 1.0, "Rh 4d": 0.35, "Zn 3d": 0.011}}, "ground_state": {"method": "r²SCAN", "program": "our DFT code", "energy_above_hull_meV_per_atom": 32, "magnetic_order": "none"}, "notes_on_the_results": {"notes": ["Within 1.5 eV of the Fermi level the density of states, per eV and atom and averaged over about 0.1 eV, is highest (1.52) at +1.25 eV. Within 1.5 eV of the Fermi level it is lowest (0.25) at −1.35 eV."]}, "run_times": {"this_property": ["Our DFT code, r²SCAN single point with density of states (8 atoms, 448 k-points, 2,520-point k-mesh for the density of states): 26 s on 16 vCPUs (AMD EPYC)."]}}